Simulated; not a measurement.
{"formula": "Cd4Te3S", "space_group": "Pmm2", "property": "point defect", "of": {"defect": "S on Cd's site", "site": ["Cd", "1a", 0, 0, 0]}, "method": {"name": "r²SCAN+rVV10 supercell at one k-point, searched from several starting structures in PBEsol, corrected for its size, and set against HSE06's band edges", "program": "VASP 6.6.1, with our DFT code for the band edges and the permittivity, and pydefect 0.10.1 for the correction", "known_error": "This sort of defect wasn't checked systematically, but donors' levels deeper than 0.1 eV were 0.4 eV from measured ones on average, and anion vacancies' 0.6 eV; formation energies were 0.5 eV off for Schottky and Frenkel pairs, nearly all in halides, and a like calculation of neutral oxygen vacancies was 0.8 eV off."}, "notes": ["Charges from +4 to −2 were calculated, in a supercell of 48 atoms whose images lie 11.0 Å apart. There, at one mean-value k-point, away from Γ, VASP relaxed 31 defect structures with PBEsol, and then, with r²SCAN+rVV10, the best at each charge that the defect held. A relaxation stops, often at its first step in the second functional, once it is predicted to gain under 4 meV more in the first or 8 meV in the second, and that gain is counted. One that runs out of steps may have up to 50 meV left. The size correction (after Kumagai and Oba) uses a static permittivity of 10.3 to 10.6 by axis. Of three sites it is on the one that is lowest at a charge of +4, by 0.32 and 0.41 eV in PBEsol. Its other charges were started only there, and on another site its levels may differ.", "The remaining notes are on the crystal's structure and ground state.", "Without spin–orbit coupling, a narrow gap in r²SCAN+rVV10 of a compound of Sb, Te, Hg or Tl can be too wide as well as too narrow.", "With spin–orbit coupling a gap in r²SCAN+rVV10 is usually too narrow, so it needn't be nearer the real one than the gap without."], "caution": "Some of these results are doubtful; see the notes after them.", "values": {"host_band_gap_eV": 1.35, "stable_charges": [1, 0, -2], "further_charges_may_be_stable": true, "transition_levels": [{"charges": "+1/0", "above_valence_band_eV": 0.19, "below_conduction_band_eV": 1.16}, {"charges": "0/-2", "above_valence_band_eV": 1.06, "below_conduction_band_eV": 0.29}], "formation_energy_with_fermi_level_at_valence_band_top_eV": {"+2": 2.21, "+1": 2.14, "0": 2.32, "-1": 3.44, "-2": 4.44}, "formation_energy_with_fermi_level_in_mid_gap_eV": 2.32, "growth_for_these_energies": {"favours_the_defect": "most", "chemical_potentials_from_elements_at_0_K_eV": {"S": -0.54, "Cd": -1.03}, "in_equilibrium_with": ["the phases into which the crystal would decompose, in its place", "elemental Te", "solid CdS from the Materials Project", "solid CdTe from the Materials Project"]}, "opposite_growth": {"chemical_potentials_from_elements_at_0_K_eV": {"S": -1.57, "Cd": 0.0}, "in_equilibrium_with": ["the phases into which the crystal would decompose, in its place", "elemental Cd", "solid CdS from the Materials Project"], "adds_to_formation_energy_eV": 2.07}, "unpaired_electrons": {"+1": 1, "0": 0, "-2": 0}, "capture_of_a_carrier": {"charge_before": -2, "captures": "hole", "zero_phonon_line_eV": 1.01, "relaxation_energy_eV": 0.24, "mean_phonon_energy_meV": 17, "huang_rhys_factor": 14.4, "classical_barrier_to_nonradiative_capture_eV": 0.6, "emission_peak_if_radiative_eV": 0.76, "emission_width_at_300_K_eV": 0.27}}, "structure": {"cell": {"a": 4.493, "b": 9.017, "c": 6.305}, "sites": [["Cd", "1a", 0, 0, 0], ["Cd", "1b", 0, 0.5, 0.0561], ["Cd", "2h", 0.5, 0.2697, 0.4989], ["Te", "1c", 0.5, 0, 0.2673], ["Te", "2g", 0, 0.2628, 0.7653], ["S", "1d", 0.5, 0.5, 0.2623]], "relaxed_in": "r²SCAN+rVV10", "starting_structure": "a calculated one, made by putting other elements into a structure from the Materials Project or the Crystallography Open Database and relaxing it with the learned potential PET-OMat"}, "ground_state": {"method": "r²SCAN+rVV10", "program": "our DFT code", "energy_above_hull_meV_per_atom": 21, "magnetic_order": "none"}, "notes_on_the_results": {"notes": ["Aligned by the mean electrostatic potential, HSE06's valence-band top lies 0.23 eV below r²SCAN+rVV10's, and its conduction-band bottom 0.21 eV above r²SCAN+rVV10's, whose gap is 0.91 eV with the supercell's settings. These values leave out spin–orbit coupling, which narrows the ground state's gap by 0.18 eV. Unless it is said below, a deep level stays put while those edges move, so its depth changes by that edge's shift.", "The level (0/−2) takes more than one electron at once, but there the charge −1 lies 0.05 eV higher, so near that a negative U isn't shown.", "At a charge of +1, with one unpaired electron and 67% of the atoms' spin on one Te and one S, it has 3 Te at 2.59 to 2.78 Å, where Cd had 4 Te at 2.80 Å (of which 1 Te is now 3.21 Å away), and lies 0.5 Å off the site. At a charge of 0, it has 3 Te at 2.58 to 2.80 Å, where Cd had 4 Te at 2.80 Å (of which 1 Te is now 3.54 Å away), and lies 1.1 Å off the site. At a charge of −2, it has 1 Te at 2.39 Å and 1 Cd at 2.50 Å, where Cd had 4 Te at 2.80 Å (of which 3 Te are now 3.38 to 4.18 Å away), and lies 2.1 Å off the site, and one Te atom has moved 1.1 Å away from the defect's site.", "At a charge of +2 it or the atoms near it can rearrange, but the best such structure that was found misses being stable by 0.08 eV where it comes nearest: it has 4 Te at 2.68 to 2.76 Å, where Cd had 4 Te at 2.80 Å.", "These energies put the crystal 21 meV per atom above its competing phases of other formulas, which is within the functional's error, so it is taken as level with them, which narrows the chemical potentials' range or fixes them.", "At a charge of −2 the defect can capture a hole from the valence-band top, which frees 1.01 eV. The atoms then move, by 5.5 amu^½ Å in mass-weighted distance, and give 0.24 eV to phonons, so the emission peaks at 0.76 eV. Of that relaxation, 0.08 eV is the correction for the cell's size, mostly for the ions' polarisation beyond it. The motion and its forces are only those within the cell. By the forces that set off that motion, the phonons' mean energy is 17 meV, and so the Huang–Rhys factor is 14. That makes the band 0.15 eV wide at half its height in the cold, and 0.27 eV at 300 K. The two states' parabolas cross 0.60 eV up, which is the classical barrier to capture without light. Any error in HSE06's gap passes into these energies. This capture is at the level (−1/−2), 1.01 eV above the valence-band top and 0.34 eV below the conduction-band bottom. That isn't among the levels above, since the state at a charge of −1 misses being stable by 0.05 eV where it comes nearest. In that state, with one unpaired electron and 78% of the atoms' spin on one S and two Te, it has 1 Te at 2.43 Å and 1 Cd at 2.68 Å, where Cd had 4 Te at 2.80 Å (of which 3 Te are now 3.16 to 3.89 Å away), and lies 1.7 Å off the site, and one Te atom has moved 0.8 Å away from the defect's site. Stiff modes rule the phonons' mean energy, so the Huang–Rhys factor is a lower bound. In our tests in GaN, this method's emission peaks were 0.15 to 0.9 eV too low.", "That near the conduction-band bottom, and at so high a charge, (0/−2) may not lie in the gap at all, given the error of the correction for the cell's size.", "The level (+1/0) lies inside r²SCAN's own valence band, and would leave the gap if it moved with that edge to HSE06's. At a charge of −2 it has moved so far that it is really an interstitial beside a vacancy. Only the nearest neighbours are listed, so longer bonds may be left out.", "The remaining notes are on the crystal's structure and ground state.", "Another structure of this formula, one from Alexandria in space group Pmn2_1, lies 7 meV per atom below the crystal."]}, "run_times": {"this_property": ["Our DFT code, r²SCAN single point, 2 runs (8 atoms): 12 s (140 k-points) and 21 s (36 k-points) on 4 vCPUs (AMD EPYC).", "Our DFT code, r²SCAN single point with band energies, 4 runs (8 atoms): from 11 s (96 k-points, bands at 4 k-points) to 65 s (96 k-points, bands at 108 k-points) on 4 vCPUs, summing to 2.3 min.", "Our DFT code, HSE06 single point (8 atoms, 72 k-points): 81 s on 16 vCPUs (AMD EPYC).", "Our DFT code, r²SCAN DFPT Γ-point phonons, permittivity and Born charges with their ground state (8 atoms, 96 k-points, 350-point k-mesh for the density and further k-points of its own for the field's response): 9.9 min on 4 vCPUs (Intel Xeon Platinum 8488C).", "pydefect, finite-size charge corrections, 31 runs: 2 s each on 4 vCPUs (AMD EPYC), summing to 62 s.", "Its runs, timed or not, include those on the perfect crystal, and any on an element, but not those behind its hull of competing phases."]}}